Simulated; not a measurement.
{"formula": "Rb2LiCdBr5", "space_group": "Cmc2_1", "property": "refractive index and optical absorption", "method": {"name": "r²SCAN+rVV10 by independent particles, moved to HSE06's gap, without excitons, local fields, phonons or spin–orbit coupling", "program": "dft", "known_error": "In our tests on 54 crystals with direct gaps over 1.2 eV, it missed the refractive index measured below the gap by 3% on average, while Abbe numbers were about a quarter too high, and absorption near the edge was often only half the measured."}, "notes": ["The onsets rest on HSE06's gap, which is too narrow in such halides, and leave out excitons, which lower a real edge and so take back part of that error. In our tests on five, that gap lay from 1.5 eV under the measured edge of absorption to 0.3 above it.", "The remaining notes are on the crystal's structure and ground state.", "The gap of a halide in r²SCAN+rVV10 is typically 25 to 35% too narrow, by our tests."], "caution": "Some of these results are doubtful; see the notes after them.", "values": {"refractive_index_at_long_wavelengths": 1.76, "electronic_permittivity": 3.1, "refractive_index_at_589_nm": 1.8, "refractive_index_at_589_nm_by_polarisation": {"along a": 1.8, "along b": 1.81, "along c": 1.78}, "birefringence_at_long_wavelengths": 0.029, "birefringence_at_589_nm": 0.032, "abbe_number": 31, "onset_of_direct_absorption_at_1_per_μm_eV": 4.36, "onset_above_band_gap_eV": 0.22, "onset_of_direct_absorption_at_10_per_μm_eV": 5.09, "direct_absorption_at_589_nm_per_μm": 0, "efficiency_of_an_ideal_solar_cell_0.5_μm_thick_by_direct_absorption_percent": 0.0}, "structure": {"cell": {"a": 4.309, "b": 19.371, "c": 13.558}, "sites": [["Rb", "4a", 0, 0.1097, 0], ["Rb", "4a", 0, 0.1292, 0.3796], ["Li", "4a", 0, 0.4355, 0.2444], ["Cd", "4a", 0, 0.2087, 0.6681], ["Br", "4a", 0, 0.067, 0.6462], ["Br", "4a", 0, 0.2847, 0.0321], ["Br", "4a", 0, 0.3076, 0.3095], ["Br", "4a", 0, 0.346, 0.6868], ["Br", "4a", 0, 0.4999, 0.398]], "relaxed_in": "r²SCAN+rVV10", "starting_structure": "a calculated one from the Alexandria database"}, "ground_state": {"method": "r²SCAN+rVV10", "program": "dft", "energy_above_hull_meV_per_atom": 17, "magnetic_order": "none"}, "notes_on_the_results": {"notes": ["Every transition is moved up by 0.72 eV, which makes the least direct gap 4.13 eV, as in HSE06. That is also its band gap.", "The transition across r²SCAN+rVV10's least direct gap, at Γ, is weak: its Kane energy 2|p|²/m is 0.19 eV, as a mean over polarisations (0.58 along a, 0.00 along b and 0.00 along c). The first transition at that point whose mean Kane energy is 1 eV or more lies 0.18 eV higher.", "Some polarisation reaches 1 per μm at 4.32 eV, and at 4.46 eV all of them do, a spread of 0.14 eV. By axis, it is first reached at 4.46 eV along a, 4.37 eV along b and 4.32 eV along c.", "Up to 11 eV, the mean ε₂, smoothed by 0.1 eV, has peaks of 1.1 at 5.7 eV, 3.7 at 8.1 eV, 4.5 at 9.4 eV and 3.9 at 10.6 eV.", "Spin–orbit coupling, which is left out, narrows the band gap by 0.08 eV, and may move the onsets by as much."]}, "run_times": {"this_property": ["HSE06 single point with band energies (18 atoms, 10 k-points, bands at 4 k-points): 23 s on 16 vCPUs (Intel Xeon).", "r²SCAN+rVV10 single point with independent-particle optics (18 atoms, 40 k-points, 20-point k-mesh for the optics, 175 bands, k·p interpolation between the k-points): 3.2 min on 4 vCPUs (Intel Xeon).", "r²SCAN+rVV10 single point with independent-particle optics (18 atoms, 40 k-points, 1 k-point for the optics, 41 empty bands): 1.8 min on 4 vCPUs (Intel Xeon).", "Together these used 26 vCPU-minutes."]}}